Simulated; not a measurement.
{"material": "amorphous Zr₅₈Al₄₂ oxide", "family": "optical oxide films and glasses", "design": {"base": "Al", "second": "Zr", "second_percent": 58, "third": null, "third_percent": 0, "fourth": null, "fourth_percent": 0}, "nominal_atomic_percent": {"Al": 15.05, "O": 64.16, "Zr": 20.79}, "method": "One cell of this glass, which learned potentials quenched from the melt and DFT then relaxed. One cell's values scatter about the glass's. Springs kept the hot anions from pairing. So fast a quench leaves more disorder than a real glass has, and the composition may really crystallise or unmix. VASP then calculated the cells in r²SCAN+rVV10 at one k-point, without spin. A cell counts as relaxed if no force is over 0.15 eV/Å. A learned potential proposes how the ions follow a strain or a field, and directions in which it slides are pinned. That can leave one cell's modulus a fifth too high. The moduli are Voigt's averages, an upper bound. Neighbours are counted within 1.32 times the cation's usual distance to its three nearest anions, and their means are over the cations. The mean bond length averages each kind of bond's median. The formation energy is from the elements' crystals and molecules, whose runs had their own cutoff and k-meshes, with no correction. The electrons' responses are plain r²SCAN's. The spectrum is of independent electrons on a finer mesh, with the empty bands raised by HSE06's shift. Tauc's line is fitted where α is 30,000 to 200,000 per cm, and no gap is given where it ends well below the cells' lowest transitions. The index is at 633 nm, from ε∞ in a finite field, with that spectrum's dispersion.", "check_against_measurements": {"summary": "Against measurements on dense films and bulk glasses of oxides and oxynitrides, this method's mean error, and its root-mean-square error in a change, were: density 1% low and 5% (45 cases); Young's modulus 18% low and 21% (29 cases); index 1% high and 3% (34 cases); dielectric constant κ 3% low and 37% (76 cases); Tauc gap 13% low and 23% (31 cases, and 1 with no value). Over amorphous materials of all sorts, they were 1% high and 2% for 50 bond lengths, and 1% high and 13% for 53 coordination numbers. No formation energy or thermal conductivity was compared.", "properties": {"density": {"bar": "met", "least_change_taken_as_resolved": "12%"}, "Young's modulus": {"bar": "missed, with an error in a change of 21% (23% among films), against a bar of 11% and 64% for predicting no change", "least_change_taken_as_resolved": "26%"}, "refractive index": {"bar": "missed, with an error in a change of 4.1% among films, against a bar of 3.5% and 19% for predicting no change", "least_change_taken_as_resolved": "7%"}, "dielectric constant κ": {"bar": "missed, with an error in a change of 37% (45% among films), against a bar of 15% and 90% for predicting no change", "least_change_taken_as_resolved": "57%"}, "Tauc gap": {"bar": "missed, with an error in a change of 23%, against a bar of 9% and 39% for predicting no change", "least_change_taken_as_resolved": "26%"}, "mean bond length": {"bar": "missed, with an error in a change of 2.7% among films, against a bar of 2% and 22% for predicting no change", "least_change_taken_as_resolved": "4%"}, "mean coordination number": {"bar": "missed, with an error in a change of 13% (15% among films), against a bar of 10% and 69% for predicting no change", "least_change_taken_as_resolved": "17%"}}}, "known_limit": "In the comparison with measurements, five of nine films with much La or Zr had a calculated κ of 1.6 to 1.8 times the measured one, though two of LaLuO₃ had a third too little. So a rise in κ that comes from adding either may not be real.", "atoms_in_the_cell": {"Al": 16, "O": 66, "Zr": 21}, "density_g_per_cm3": 4.366, "youngs_modulus_gpa": 114.47, "mean_coordination": 5.405, "mean_bond_length_angstrom": 2.007, "formation_energy_ev_per_atom": -3.437, "bulk_modulus_gpa": 81.81, "shear_modulus_gpa": 45.181, "failures": [], "structure_from_the_learned_potential": {"cubic_cell_side_angstrom": 10.938, "positions_angstrom": {"Al": [[9.533, 1.734, 7.152], [6.896, 4.641, 1.659], [5.538, 1.161, 5.035], [3.704, 1.28, 7.84], [9.42, 10.204, 2.339], [7.085, 7.024, 3.82], [1.836, 3.274, 0.891], [4.404, 7.205, 9.704], [6.245, 9.254, 6.36], [5.036, 0.136, 10.71], [10.521, 8.753, 10.743], [3.747, 9.628, 8.292], [0.686, 0.514, 0.548], [4.736, 3.208, 0.606], [5.911, 3.025, 6.849], [8.201, 6.617, 6.321]], "O": [[5.135, 4.525, 1.812], [1.66, 2.444, 3.718], [5.238, 1.068, 3.217], [0.848, 8.624, 6.2], [4.781, 8.863, 9.515], [5.263, 1.399, 7.052], [3.018, 4.791, 4.252], [1.681, 8.444, 3.612], [6.571, 2.612, 5.273], [9.657, 8.337, 2.234], [8.71, 7.222, 4.613], [9.712, 6.742, 7.317], [9.778, 4.667, 0.899], [2.897, 6.501, 10.14], [1.772, 0.039, 4.635], [2.777, 10.838, 7.166], [8.8, 1.858, 10.856], [2.21, 8.752, 8.463], [6.075, 6.878, 10.242], [10.915, 0.695, 6.735], [8.688, 8.153, 10.703], [7.655, 3.311, 2.52], [7.624, 6.126, 2.273], [4.019, 0.289, 9.264], [5.989, 5.622, 4.373], [6.768, 3.259, 8.341], [6.225, 10.452, 5.08], [10.811, 6.875, 10.542], [4.412, 6.149, 8.243], [5.763, 7.94, 3.059], [4.558, 10.102, 1.17], [8.646, 4.879, 5.78], [3.757, 9.926, 3.643], [7.234, 9.052, 7.789], [8.35, 0.919, 8.086], [1.317, 5.643, 7.811], [3.309, 2.409, 1.281], [6.944, 5.982, 7.506], [10.078, 3.668, 3.464], [0.888, 3.687, 5.713], [7.172, 4.374, 10.884], [3.286, 7.075, 1.791], [0.132, 6.386, 2.462], [1.688, 4.265, 10.381], [2.838, 2.829, 7.764], [5.62, 1.814, 0.015], [1.148, 0.542, 9.797], [1.904, 0.04, 1.769], [9.958, 3.283, 7.83], [3.809, 1.707, 5.083], [10.29, 10.312, 0.7], [9.832, 1.07, 2.708], [10.179, 9.974, 4.066], [3.777, 7.19, 4.99], [1.905, 4.69, 1.912], [9.23, 1.949, 5.398], [6.653, 7.656, 5.667], [0.272, 6.093, 5.037], [4.522, 4.127, 9.993], [1.336, 8.529, 0.61], [10.635, 9.119, 8.969], [4.522, 8.97, 6.783], [0.482, 2.225, 0.928], [7.668, 10.231, 2.293], [6.695, 10.628, 10.184], [4.664, 4.259, 6.481]], "Zr": [[10.54, 4.798, 6.8], [0.575, 7.577, 7.907], [0.828, 4.697, 3.691], [2.847, 4.674, 8.881], [5.879, 10.01, 2.886], [8.275, 3.434, 4.47], [9.323, 6.586, 1.162], [10.9, 0.907, 4.473], [7.044, 8.725, 9.669], [5.107, 6.36, 6.265], [2.73, 9.075, 1.934], [9.488, 2.8, 1.489], [3.109, 1.094, 3.14], [0.916, 10.572, 8.148], [2.855, 3.326, 5.616], [2.683, 9.225, 5.266], [1.539, 6.316, 0.665], [7.396, 1.626, 9.619], [10.634, 7.872, 4.03], [4.28, 6.031, 3.215], [6.301, 5.045, 9.255]]}}, "structure_relaxed_by_dft": {"cubic_cell_side_angstrom": 10.898, "positions_angstrom": {"Al": [[9.526, 1.78, 7.025], [6.884, 4.702, 1.712], [5.497, 1.193, 5.032], [3.664, 1.256, 7.83], [9.357, 10.186, 2.241], [7.075, 7.002, 3.889], [1.815, 3.186, 0.882], [4.286, 7.209, 9.735], [6.2, 9.248, 6.359], [5.03, 0.151, 10.714], [10.38, 8.681, 10.836], [3.709, 9.604, 8.312], [0.73, 0.45, 0.423], [4.702, 3.178, 0.64], [5.887, 3.055, 6.878], [8.234, 6.7, 6.385]], "O": [[5.15, 4.518, 1.793], [1.526, 2.34, 3.6], [5.199, 1.06, 3.215], [0.961, 8.643, 6.471], [4.765, 8.845, 9.505], [5.239, 1.419, 7.051], [3.023, 4.733, 4.225], [1.649, 8.339, 3.65], [6.523, 2.653, 5.281], [9.64, 8.256, 1.931], [8.696, 7.339, 4.662], [9.771, 6.744, 7.358], [10.116, 4.592, 0.79], [2.749, 6.494, 10.042], [1.74, 10.888, 4.59], [2.777, 10.76, 7.143], [8.67, 2.033, 10.697], [2.218, 8.739, 8.66], [5.917, 6.877, 10.339], [10.878, 0.716, 6.597], [8.585, 7.956, 10.566], [7.614, 3.297, 2.436], [7.738, 6.054, 2.462], [4.041, 0.306, 9.254], [5.965, 5.589, 4.415], [6.733, 3.305, 8.386], [6.169, 10.434, 5.078], [10.79, 6.813, 10.328], [4.414, 6.171, 8.27], [5.733, 7.851, 3.057], [4.543, 10.043, 1.183], [8.569, 4.962, 5.762], [3.724, 9.84, 3.629], [7.206, 9.057, 7.763], [8.339, 0.923, 7.923], [1.387, 5.555, 7.745], [3.298, 2.341, 1.282], [6.976, 6.099, 7.621], [9.982, 3.697, 3.4], [0.899, 3.656, 5.636], [7.539, 4.916, 0.072], [3.253, 6.98, 1.757], [0.088, 6.306, 2.384], [1.768, 4.176, 10.339], [2.84, 2.808, 7.763], [5.635, 1.834, 0.022], [1.19, 0.513, 9.641], [1.899, 10.873, 1.694], [9.933, 3.32, 7.715], [3.753, 1.719, 5.062], [10.203, 10.336, 0.622], [9.702, 1.091, 2.644], [10.183, 9.894, 3.867], [3.739, 7.13, 5.003], [1.937, 4.594, 1.911], [9.183, 2.012, 5.291], [6.619, 7.647, 5.672], [0.248, 6.063, 4.941], [4.617, 4.175, 10.026], [1.226, 8.401, 0.706], [10.551, 9.106, 9.043], [4.491, 8.881, 6.802], [0.474, 2.128, 0.85], [7.608, 10.122, 2.254], [6.68, 10.568, 10.168], [4.629, 4.293, 6.549]], "Zr": [[10.54, 4.86, 6.717], [0.646, 7.46, 8.273], [0.817, 4.624, 3.641], [2.917, 4.642, 8.845], [5.824, 9.95, 2.899], [8.194, 3.519, 4.417], [9.19, 6.359, 0.964], [10.853, 0.923, 4.378], [6.952, 8.658, 9.633], [5.072, 6.403, 6.308], [2.684, 8.975, 1.95], [9.477, 2.782, 1.419], [3.065, 1.023, 3.134], [0.829, 10.444, 8.016], [2.857, 3.346, 5.652], [2.605, 9.145, 5.314], [1.456, 6.18, 0.674], [7.341, 1.537, 9.456], [10.539, 7.795, 3.818], [4.27, 6.015, 3.233], [6.392, 5.14, 9.322]]}}, "run_times": ["melt and quench on the learned potential PET-MAD-S 1.6 (with VASP's single points, to correct its pressure), 6 runs (98 to 103 atoms): 2,852 to 3,023 s each on 4 vCPUs (Intel Xeon).", "r²SCAN+rVV10 relaxation in VASP, 6 runs (98 to 103 atoms): 255 to 843 s each on 16 vCPUs (AMD EPYC, Intel Xeon).", "r²SCAN response to a field in VASP, 4 runs (98 to 103 atoms): 920 to 1,987 s each on 16 vCPUs (AMD EPYC, Intel Xeon).", "r²SCAN+rVV10 force constants in VASP, 4 runs (98 to 103 atoms): 438 to 1,345 s each on 16 vCPUs (AMD EPYC, Intel Xeon).", "r²SCAN+rVV10 elastic constants in VASP, 6 runs (98 to 103 atoms): 658 to 1,207 s each on 16 vCPUs (AMD EPYC, Intel Xeon).", "HSE06 levels in VASP, 4 runs (98 to 103 atoms): 160 to 249 s each on 16 vCPUs (AMD EPYC, Intel Xeon).", "r²SCAN optical spectrum in VASP, 4 runs (98 to 103 atoms): 467 to 632 s each on 16 vCPUs (AMD EPYC, Intel Xeon)."]}